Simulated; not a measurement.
{"series": "A free film of ZrO2 with faces that come from the fluorite cube's {111}, 3 layers of cations thick, at its crystal's own lattice, with 4 × (H2O taken up) on each face of the cell", "what_changes": "the phase and its face", "about": "These values are gathered from the members' own records, and the series may have further members that aren't given here. A pair of members is compared in the methods that have both. The methods disagree on it if two put it in opposite orders, each by more than any stated margin, and it's otherwise too close to tell if one is within that margin. Signs are counted likewise. A percentage is null where the mean size is within the margin. Agreement between methods doesn't show that they're right.", "quantities": [{"quantity": "the mean surface energy of its two faces, against free H2O at 0 K, in J/m²", "methods_and_checks": ["Single points, in VASP unless another code is named, on r²SCAN+rVV10 structures that the learned potential PET-MAD searched, at 0 K with static nuclei. One-shot HSE06 is HSE06's energy and levels on r²SCAN+rVV10's orbitals, without self-consistency. r²SCAN+rVV10's adsorption energies of water, with no vibrations, against 10 heats measured on oxides' powders: 39% off on average (our mark is 25%), and 10 are too large in size; the changes between them are 59% off (mark 50%), and 26 of 33 go the right way. This missed our marks. r²SCAN+rVV10's adsorption energies of water and ammonia, with no vibrations, against 6 from thermal desorption off single faces of TiO2 and MgO: 24% off on average (our mark is 25%), and 5 are too large in size; the changes between them are 40% off (mark 50%), and 6 of 6 go the right way. This met our marks. r²SCAN+rVV10's surface energies with water, against 7 measured on powders: 62% off on average (our mark is 25%), and 0 are too large in size; the changes between them are 92% off (mark 50%), and 13 of 17 go the right way. This missed our marks. A search with twice the effort, from another seed, found a lower form, by over 0.02 J/m², in 3 of 34 films with an ending or moved ions that keep their phase. The largest gain was 0.09 J/m², or 8% of their mean surface energy. The records give the forms so found, but a film with no such start may have missed as much."], "members": [{"member": "monoclinic (P2₁/c), (-111)", "note": "Some of its molecules are on no cation, and its levels depend on how those are turned, so they aren't compared.", "r²SCAN+rVV10": -0.396, "r²SCAN": -0.417, "PBEsol": -0.498, "LDA": -0.807, "one-shot HSE06": -0.293, "HSE06": -0.302}, {"member": "monoclinic (P2₁/c), (111)", "r²SCAN+rVV10": -0.173, "r²SCAN": -0.199, "PBEsol": -0.234, "LDA": -0.516, "one-shot HSE06": -0.077, "HSE06": -0.083}, {"member": "polar orthorhombic (Pca2₁), (111)", "note": "Its faces have over 11 μC/cm² of uncancelled charge. Some of its molecules are on no cation, and its levels depend on how those are turned, so they aren't compared."}, {"member": "tetragonal (P4₂/nmc), (101)", "r²SCAN+rVV10": -0.305, "r²SCAN": -0.331, "PBEsol": -0.345, "LDA": -0.655, "one-shot HSE06": -0.185, "HSE06": -0.19}], "agreement": {"margin": 0.02, "all methods": {"on_each_member's_sign": {"agree": 3, "disagree": 0}, "on_each_pair's_order": {"agree": 3, "disagree": 0}}, "r²SCAN against r²SCAN+rVV10": {"on_each_member's_sign": {"agree": 3, "disagree": 0}, "on_each_pair's_order": {"agree": 3, "disagree": 0}, "mean_difference": -0.0243, "mean_absolute_difference_as_percent_of_the_mean_size": 8.4, "mean_absolute_difference_in_changes_between_members_as_percent_of_their_mean_size": 2.2}, "PBEsol against r²SCAN+rVV10": {"on_each_member's_sign": {"agree": 3, "disagree": 0}, "on_each_pair's_order": {"agree": 3, "disagree": 0}, "mean_difference": -0.0677, "mean_absolute_difference_as_percent_of_the_mean_size": 23.2, "mean_absolute_difference_in_changes_between_members_as_percent_of_their_mean_size": 27.8}, "LDA against r²SCAN+rVV10": {"on_each_member's_sign": {"agree": 3, "disagree": 0}, "on_each_pair's_order": {"agree": 3, "disagree": 0}, "mean_difference": -0.368, "mean_absolute_difference_as_percent_of_the_mean_size": 126.3, "mean_absolute_difference_in_changes_between_members_as_percent_of_their_mean_size": 30.5}, "one-shot HSE06 against r²SCAN+rVV10": {"on_each_member's_sign": {"agree": 3, "disagree": 0}, "on_each_pair's_order": {"agree": 3, "disagree": 0}, "mean_difference": 0.106, "mean_absolute_difference_as_percent_of_the_mean_size": 36.5, "mean_absolute_difference_in_changes_between_members_as_percent_of_their_mean_size": 10.8}, "HSE06 against r²SCAN+rVV10": {"on_each_member's_sign": {"agree": 3, "disagree": 0}, "on_each_pair's_order": {"agree": 3, "disagree": 0}, "mean_difference": 0.0997, "mean_absolute_difference_as_percent_of_the_mean_size": 34.2, "mean_absolute_difference_in_changes_between_members_as_percent_of_their_mean_size": 11.2}}}, {"quantity": "the film's energy over the compound's usual crystal, against free H2O at 0 K, in meV per cation", "methods_and_checks": ["Single points, in VASP unless another code is named, on r²SCAN+rVV10 structures that the learned potential PET-MAD searched, at 0 K with static nuclei. One-shot HSE06 is HSE06's energy and levels on r²SCAN+rVV10's orbitals, without self-consistency. r²SCAN+rVV10's adsorption energies of water, with no vibrations, against 10 heats measured on oxides' powders: 39% off on average (our mark is 25%), and 10 are too large in size; the changes between them are 59% off (mark 50%), and 26 of 33 go the right way. This missed our marks. r²SCAN+rVV10's adsorption energies of water and ammonia, with no vibrations, against 6 from thermal desorption off single faces of TiO2 and MgO: 24% off on average (our mark is 25%), and 5 are too large in size; the changes between them are 40% off (mark 50%), and 6 of 6 go the right way. This met our marks. r²SCAN+rVV10's surface energies with water, against 7 measured on powders: 62% off on average (our mark is 25%), and 0 are too large in size; the changes between them are 92% off (mark 50%), and 13 of 17 go the right way. This missed our marks. A search with twice the effort, from another seed, found a lower form, by over 0.02 J/m², in 3 of 34 films with an ending or moved ions that keep their phase. The largest gain was 0.09 J/m², or 8% of their mean surface energy. The records give the forms so found, but a film with no such start may have missed as much."], "members": [{"member": "monoclinic (P2₁/c), (-111)", "note": "Some of its molecules are on no cation, and its levels depend on how those are turned, so they aren't compared.", "r²SCAN+rVV10": -182.9, "r²SCAN": -192.4, "PBEsol": -229.8, "LDA": -372.6, "one-shot HSE06": -135.4, "HSE06": -139.2}, {"member": "monoclinic (P2₁/c), (111)", "r²SCAN+rVV10": -89.1, "r²SCAN": -102.5, "PBEsol": -120.2, "LDA": -265.1, "one-shot HSE06": -39.7, "HSE06": -42.9}, {"member": "polar orthorhombic (Pca2₁), (111)", "note": "Its faces have over 11 μC/cm² of uncancelled charge. Some of its molecules are on no cation, and its levels depend on how those are turned, so they aren't compared.", "r²SCAN+rVV10": -85.0, "r²SCAN": -85.6, "PBEsol": -112.8, "LDA": -273.6, "one-shot HSE06": -15.8, "HSE06": -18.6}, {"member": "tetragonal (P4₂/nmc), (101)", "r²SCAN+rVV10": -83.3, "r²SCAN": -77.0, "PBEsol": -84.5, "LDA": -255.2, "one-shot HSE06": 9.1, "HSE06": 5.7}], "agreement": {"margin": 3.0, "all methods": {"on_each_member's_sign": {"agree": 3, "disagree": 1}, "on_each_pair's_order": {"agree": 4, "disagree": 1, "too_close_to_tell": 1}}, "r²SCAN against r²SCAN+rVV10": {"on_each_member's_sign": {"agree": 4, "disagree": 0}, "on_each_pair's_order": {"agree": 5, "disagree": 0, "too_close_to_tell": 1}, "mean_difference": -4.3, "mean_absolute_difference_as_percent_of_the_mean_size": 6.8, "mean_absolute_difference_in_changes_between_members_as_percent_of_their_mean_size": 22.4}, "PBEsol against r²SCAN+rVV10": {"on_each_member's_sign": {"agree": 4, "disagree": 0}, "on_each_pair's_order": {"agree": 5, "disagree": 0, "too_close_to_tell": 1}, "mean_difference": -26.8, "mean_absolute_difference_as_percent_of_the_mean_size": 24.3, "mean_absolute_difference_in_changes_between_members_as_percent_of_their_mean_size": 46.4}, "LDA against r²SCAN+rVV10": {"on_each_member's_sign": {"agree": 4, "disagree": 0}, "on_each_pair's_order": {"agree": 4, "disagree": 1, "too_close_to_tell": 1}, "mean_difference": -182.0, "mean_absolute_difference_as_percent_of_the_mean_size": 164.9, "mean_absolute_difference_in_changes_between_members_as_percent_of_their_mean_size": 21.8}, "one-shot HSE06 against r²SCAN+rVV10": {"on_each_member's_sign": {"agree": 3, "disagree": 1}, "on_each_pair's_order": {"agree": 5, "disagree": 0, "too_close_to_tell": 1}, "mean_difference": 64.6, "mean_absolute_difference_as_percent_of_the_mean_size": 58.7, "mean_absolute_difference_in_changes_between_members_as_percent_of_their_mean_size": 51.0}, "HSE06 against r²SCAN+rVV10": {"on_each_member's_sign": {"agree": 3, "disagree": 1}, "on_each_pair's_order": {"agree": 5, "disagree": 0, "too_close_to_tell": 1}, "mean_difference": 61.3, "mean_absolute_difference_as_percent_of_the_mean_size": 55.7, "mean_absolute_difference_in_changes_between_members_as_percent_of_their_mean_size": 51.5}}}, {"quantity": "the film's gap, in eV", "methods_and_checks": ["Single points, in VASP unless another code is named, on r²SCAN+rVV10 structures that the learned potential PET-MAD searched, at 0 K with static nuclei. One-shot HSE06 is HSE06's energy and levels on r²SCAN+rVV10's orbitals, without self-consistency. The crystals' ionisation energies in HSE06, one-shot or self-consistent, against 9 from photoemission on oxides and GaN: 7% off on average (our mark is 10%), and 3 are too large in size; the changes between them are 71% off (mark 50%), and 24 of 27 go the right way. This missed our marks. A search with twice the effort, from another seed, found a lower form, by over 0.02 J/m², in 3 of 34 films with an ending or moved ions that keep their phase. The largest gain was 0.09 J/m², or 8% of their mean surface energy. The records give the forms so found, but a film with no such start may have missed as much. With hydrogen on the faces, the levels depend on which of several nearly tied arrangements is lowest. In 33 of our first 94 watered films with several forms, those within 0.1 eV of each other differed by over 0.5 eV in the vacuum's step, and by up to 1.9 eV, or 30% of an ionisation energy. One-shot gaps are wider than self-consistent ones by 10% in TiO2, 32% in CeO2, and within 5% of them in our other compounds that had both."], "members": [{"member": "monoclinic (P2₁/c), (-111)", "note": "Some of its molecules are on no cation, and its levels depend on how those are turned, so they aren't compared."}, {"member": "monoclinic (P2₁/c), (111)", "r²SCAN+rVV10": 4.51, "one-shot HSE06": 5.74, "HSE06": 5.64}, {"member": "polar orthorhombic (Pca2₁), (111)", "note": "Its faces have over 11 μC/cm² of uncancelled charge. Some of its molecules are on no cation, and its levels depend on how those are turned, so they aren't compared."}, {"member": "tetragonal (P4₂/nmc), (101)", "r²SCAN+rVV10": 4.91, "one-shot HSE06": 5.76, "HSE06": 5.67}], "agreement": {"margin": 0.05, "all methods": {"on_each_member's_sign": {"agree": 2, "disagree": 0}, "on_each_pair's_order": {"agree": 0, "disagree": 0, "too_close_to_tell": 1}}, "one-shot HSE06 against r²SCAN+rVV10": {"on_each_member's_sign": {"agree": 2, "disagree": 0}, "on_each_pair's_order": {"agree": 0, "disagree": 0, "too_close_to_tell": 1}, "mean_difference": 1.04, "mean_absolute_difference_as_percent_of_the_mean_size": 22.1, "mean_absolute_difference_in_changes_between_members_as_percent_of_their_mean_size": 95.0}, "HSE06 against r²SCAN+rVV10": {"on_each_member's_sign": {"agree": 2, "disagree": 0}, "on_each_pair's_order": {"agree": 0, "disagree": 0, "too_close_to_tell": 1}, "mean_difference": 0.945, "mean_absolute_difference_as_percent_of_the_mean_size": 20.1, "mean_absolute_difference_in_changes_between_members_as_percent_of_their_mean_size": 92.5}}}, {"quantity": "the crystal's ionisation energy through the film's faces, as their mean, in eV", "methods_and_checks": ["Single points, in VASP unless another code is named, on r²SCAN+rVV10 structures that the learned potential PET-MAD searched, at 0 K with static nuclei. One-shot HSE06 is HSE06's energy and levels on r²SCAN+rVV10's orbitals, without self-consistency. The crystals' ionisation energies in HSE06, one-shot or self-consistent, against 9 from photoemission on oxides and GaN: 7% off on average (our mark is 10%), and 3 are too large in size; the changes between them are 71% off (mark 50%), and 24 of 27 go the right way. This missed our marks. A search with twice the effort, from another seed, found a lower form, by over 0.02 J/m², in 3 of 34 films with an ending or moved ions that keep their phase. The largest gain was 0.09 J/m², or 8% of their mean surface energy. The records give the forms so found, but a film with no such start may have missed as much. With hydrogen on the faces, the levels depend on which of several nearly tied arrangements is lowest. In 33 of our first 94 watered films with several forms, those within 0.1 eV of each other differed by over 0.5 eV in the vacuum's step, and by up to 1.9 eV, or 30% of an ionisation energy. One-shot gaps are wider than self-consistent ones by 10% in TiO2, 32% in CeO2, and within 5% of them in our other compounds that had both."], "members": [{"member": "monoclinic (P2₁/c), (-111)", "note": "Some of its molecules are on no cation, and its levels depend on how those are turned, so they aren't compared."}, {"member": "monoclinic (P2₁/c), (111)", "r²SCAN+rVV10": 6.37, "one-shot HSE06": 7.1, "HSE06": 7.08}, {"member": "polar orthorhombic (Pca2₁), (111)", "note": "Its faces have over 11 μC/cm² of uncancelled charge. Some of its molecules are on no cation, and its levels depend on how those are turned, so they aren't compared."}, {"member": "tetragonal (P4₂/nmc), (101)", "r²SCAN+rVV10": 5.92, "one-shot HSE06": 6.63, "HSE06": 6.62}], "agreement": {"margin": 0.05, "all methods": {"on_each_member's_sign": {"agree": 2, "disagree": 0}, "on_each_pair's_order": {"agree": 1, "disagree": 0}}, "one-shot HSE06 against r²SCAN+rVV10": {"on_each_member's_sign": {"agree": 2, "disagree": 0}, "on_each_pair's_order": {"agree": 1, "disagree": 0}, "mean_difference": 0.72, "mean_absolute_difference_as_percent_of_the_mean_size": 11.7, "mean_absolute_difference_in_changes_between_members_as_percent_of_their_mean_size": 4.4}, "HSE06 against r²SCAN+rVV10": {"on_each_member's_sign": {"agree": 2, "disagree": 0}, "on_each_pair's_order": {"agree": 1, "disagree": 0}, "mean_difference": 0.705, "mean_absolute_difference_as_percent_of_the_mean_size": 11.5, "mean_absolute_difference_in_changes_between_members_as_percent_of_their_mean_size": 2.2}}}, {"quantity": "the energy of the change from the bare film, against free H2O at 0 K, in eV for each (H2O taken up)", "methods_and_checks": ["Single points, in VASP unless another code is named, on r²SCAN+rVV10 structures that the learned potential PET-MAD searched, at 0 K with static nuclei. One-shot HSE06 is HSE06's energy and levels on r²SCAN+rVV10's orbitals, without self-consistency. r²SCAN+rVV10's adsorption energies of water, with no vibrations, against 10 heats measured on oxides' powders: 39% off on average (our mark is 25%), and 10 are too large in size; the changes between them are 59% off (mark 50%), and 26 of 33 go the right way. This missed our marks. r²SCAN+rVV10's adsorption energies of water and ammonia, with no vibrations, against 6 from thermal desorption off single faces of TiO2 and MgO: 24% off on average (our mark is 25%), and 5 are too large in size; the changes between them are 40% off (mark 50%), and 6 of 6 go the right way. This met our marks. r²SCAN+rVV10's surface energies with water, against 7 measured on powders: 62% off on average (our mark is 25%), and 0 are too large in size; the changes between them are 92% off (mark 50%), and 13 of 17 go the right way. This missed our marks. A search with twice the effort, from another seed, found a lower form, by over 0.02 J/m², in 3 of 34 films with an ending or moved ions that keep their phase. The largest gain was 0.09 J/m², or 8% of their mean surface energy. The records give the forms so found, but a film with no such start may have missed as much."], "members": [{"member": "monoclinic (P2₁/c), (-111)", "note": "Some of its molecules are on no cation, and its levels depend on how those are turned, so they aren't compared.", "r²SCAN+rVV10": -1.216, "r²SCAN": -1.08, "PBEsol": -1.095, "LDA": -1.456, "one-shot HSE06": -0.928, "HSE06": -0.933}, {"member": "monoclinic (P2₁/c), (111)", "r²SCAN+rVV10": -1.321, "r²SCAN": -1.174, "PBEsol": -1.157, "LDA": -1.556, "one-shot HSE06": -1.006, "HSE06": -1.01}, {"member": "polar orthorhombic (Pca2₁), (111)", "note": "Its faces have over 11 μC/cm² of uncancelled charge. Some of its molecules are on no cation, and its levels depend on how those are turned, so they aren't compared.", "r²SCAN+rVV10": -1.266, "r²SCAN": -1.126, "PBEsol": -1.128, "LDA": -1.514, "one-shot HSE06": -0.969, "HSE06": -0.973}, {"member": "tetragonal (P4₂/nmc), (101)", "r²SCAN+rVV10": -1.243, "r²SCAN": -1.106, "PBEsol": -1.083, "LDA": -1.463, "one-shot HSE06": -0.947, "HSE06": -0.949}], "agreement": {"margin": 0.03, "all methods": {"on_each_member's_sign": {"agree": 4, "disagree": 0}, "on_each_pair's_order": {"agree": 3, "disagree": 0, "too_close_to_tell": 3}}, "r²SCAN against r²SCAN+rVV10": {"on_each_member's_sign": {"agree": 4, "disagree": 0}, "on_each_pair's_order": {"agree": 4, "disagree": 0, "too_close_to_tell": 2}, "mean_difference": 0.14, "mean_absolute_difference_as_percent_of_the_mean_size": 11.1, "mean_absolute_difference_in_changes_between_members_as_percent_of_their_mean_size": 10.7}, "PBEsol against r²SCAN+rVV10": {"on_each_member's_sign": {"agree": 4, "disagree": 0}, "on_each_pair's_order": {"agree": 3, "disagree": 0, "too_close_to_tell": 3}, "mean_difference": 0.146, "mean_absolute_difference_as_percent_of_the_mean_size": 11.6, "mean_absolute_difference_in_changes_between_members_as_percent_of_their_mean_size": 44.7}, "LDA against r²SCAN+rVV10": {"on_each_member's_sign": {"agree": 4, "disagree": 0}, "on_each_pair's_order": {"agree": 4, "disagree": 0, "too_close_to_tell": 2}, "mean_difference": -0.236, "mean_absolute_difference_as_percent_of_the_mean_size": 18.7, "mean_absolute_difference_in_changes_between_members_as_percent_of_their_mean_size": 26.3}, "one-shot HSE06 against r²SCAN+rVV10": {"on_each_member's_sign": {"agree": 4, "disagree": 0}, "on_each_pair's_order": {"agree": 4, "disagree": 0, "too_close_to_tell": 2}, "mean_difference": 0.299, "mean_absolute_difference_as_percent_of_the_mean_size": 23.7, "mean_absolute_difference_in_changes_between_members_as_percent_of_their_mean_size": 24.3}, "HSE06 against r²SCAN+rVV10": {"on_each_member's_sign": {"agree": 4, "disagree": 0}, "on_each_pair's_order": {"agree": 4, "disagree": 0, "too_close_to_tell": 2}, "mean_difference": 0.295, "mean_absolute_difference_as_percent_of_the_mean_size": 23.4, "mean_absolute_difference_in_changes_between_members_as_percent_of_their_mean_size": 25.1}}}, {"quantity": "the mean surface stress, in N/m", "methods_and_checks": ["Single points, in VASP unless another code is named, on r²SCAN+rVV10 structures that the learned potential PET-MAD searched, at 0 K with static nuclei. One-shot HSE06 is HSE06's energy and levels on r²SCAN+rVV10's orbitals, without self-consistency. It hasn't been checked against measurements. A search with twice the effort, from another seed, found a lower form, by over 0.02 J/m², in 3 of 34 films with an ending or moved ions that keep their phase. The largest gain was 0.09 J/m², or 8% of their mean surface energy. The records give the forms so found, but a film with no such start may have missed as much."], "members": [{"member": "monoclinic (P2₁/c), (-111)", "note": "Some of its molecules are on no cation, and its levels depend on how those are turned, so they aren't compared.", "r²SCAN+rVV10": 1.43}, {"member": "monoclinic (P2₁/c), (111)", "r²SCAN+rVV10": 0.32}, {"member": "polar orthorhombic (Pca2₁), (111)", "note": "Its faces have over 11 μC/cm² of uncancelled charge. Some of its molecules are on no cation, and its levels depend on how those are turned, so they aren't compared."}, {"member": "tetragonal (P4₂/nmc), (101)", "r²SCAN+rVV10": -0.15}]}]}